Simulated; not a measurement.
{"formula": "Sc2Ti2Ge2N", "space_group": "I4/mmm", "property": "magnetic ground state among collinear orders", "method": {"name": "r²SCAN", "program": "dft", "known_error": "On metals with no moment on V to Ni or in an f shell in our tests, it told rightly whether a magnet has a net moment or is an antiferromagnet in 4 of 7, gave moments to 7 of 18 that have no magnetic order, and made weak magnets' moments several times too large. Its competing phases and elements may have used any of our builds. Put on one zero, their energies agreed within 0.13 meV per atom in nine of ten, but about one magnetic run in fifty ended in another state."}, "notes": ["The moments are spins alone, and a site's is that within a sphere whose radius is about 0.4 of its atom's shortest bond."], "caution": "Some of these results are doubtful; see the notes after them.", "structure": {"cell": {"a": 4.027, "c": 14.195}, "sites": [["Sc", "4e", 0, 0, 0.1632], ["Ti", "4c", 0, 0.5, 0], ["Ge", "4e", 0, 0, 0.3629], ["N", "2a", 0, 0, 0]], "relaxed_in": "r²SCAN", "starting_structure": "a calculated one from the Alexandria database"}, "values": {"magnetic_order": "antiferromagnetic", "kind_of_order_is_decided_in_this_method": true, "net_moment_μB_per_formula_unit": 0.0, "site_moments_μB": {"Ti": [0.28, -0.28, 0.0]}, "list_of_orders": [{"order": "the ground state's order (spins opposed in all of the other Ti–Ti pairs at 4.02 Å)", "energy_meV_per_magnetic_atom": -5.4}, {"order": "no moments", "energy_meV_per_magnetic_atom": 0}]}, "ground_state": {"method": "r²SCAN", "program": "dft", "energy_above_hull_meV_per_atom": 30}, "notes_on_the_results": {"notes": ["By their coarse meshes of k-points, the list's energies can be several meV off.", "Spins are opposed in half of the Ti–Ti pairs at 4.03 Å and in all at 5.70 Å. The spins form alternating (101) layers, 3.9 Å apart. The pairs that N bridges at over 140° are Ti–N–Ti at 4.03 Å (180°), all parallel. Only some starts reach its moments, and DFT often gives such a metal moments that the real one lacks, so this one's may not be real.", "This is the lowest state found from nine collinear starts. The list's distances and energies, per magnetic atom, are from rougher runs with fewer k-points, on the structure relaxed from parallel spins. With the two compared states relaxed and with the full k-points, this state lies 5.9 meV per magnetic atom below the state without moments. The atoms that count as magnetic here are half of the Ti."]}}